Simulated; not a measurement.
{"formula": "MgCuSn", "space_group": "P6_3mc", "property": "Mössbauer parameters", "of": {"nucleus": "119Sn"}, "method": {"name": "r²SCAN", "program": "dft", "known_error": "In our tests its isomer shifts missed 27 measured ones by 0.12 mm/s on average, and its splittings were typically a quarter off, and too large for tin(II)."}, "notes": ["The parameters are for atoms at rest. Velocities are for the γ ray of 23.87 keV. The splitting has the sign of eQVzz, for the excited level's tabulated quadrupole moment Q of −132 mb (Stone, IAEA, INDC(NDS)-0833, 2021).", "The isomer shift is against CaSnO₃ or SnO₂, from the density at the nucleus by a straight line that is fitted to the measured shifts of 27 sites. How well it ranks similar crystals hasn't been tested.", "Spin–orbit coupling is left out, which can move the gradients at and beside Sn. In our tests it moved some heavy elements' by next to nothing, and Bi's in Bi₂Se₃ by over half."], "structure": {"cell": {"a": 4.342, "c": 7.138}, "sites": [["Mg", "2a", 0, 0, 0], ["Cu", "2b", "1/3", "2/3", 0.1395], ["Sn", "2b", "1/3", "2/3", 0.7621]], "relaxed_in": "r²SCAN", "starting_structure": "a calculated one from the Open Quantum Materials Database"}, "values": {"sites": {"Sn": {"isomer_shift_mm_per_s": 1.86, "quadrupole_splitting_mm_per_s": -0.17, "Vzz_1e21_V_per_m2": 2.04, "asymmetry": 0, "Vzz_axis": "along c (towards a neighbouring Cu)"}}}, "ground_state": {"method": "r²SCAN", "program": "dft", "energy_above_hull_meV_per_atom": 94, "magnetic_order": "none"}, "notes_on_the_results": {"notes": ["At Sn, a coarser mesh of k-points changes the quadrupole splitting by 0.02 mm/s.", "By Löwdin's projections, Sn's valence shell holds 1.68 s and 3.76 p electrons, of which the p orbital along the axis of Vzz holds 1.22 electrons, and the two across it 1.27 each on average. These counts move charge from anions to cations, so they compare only between sites with like neighbours, and to about 0.03 electron. In our tests an imbalance of under 0.2 electron followed the gradient poorly. In a few test crystals an s electron was worth about +3.6 mm/s of shift, and a p electron −0.4.", "The remaining notes are on the crystal's structure and ground state.", "The crystal lies 94 meV per atom above another structure of this formula, one from the Materials Project in space group F-43m."]}, "run_times": {"this_property": ["r²SCAN single point with electric field gradients (6 atoms, 4,332 k-points): 8 s on 16 vCPUs (AMD EPYC).", "r²SCAN single point with electric field gradients (6 atoms, 2,025 k-points): 35 s on 4 vCPUs (Intel Xeon).", "r²SCAN single point (6 atoms, 1,008 k-points): 24 s on 4 vCPUs (Intel Xeon).", "Together these used 6.1 vCPU-minutes."]}}